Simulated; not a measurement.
{"property": "capture of carriers at a defect's level", "host": "β-Ga₂O₃", "formula": "Ga2O3", "space_group": "C2/m", "defect": "Ti on a site of Ga next to Zn on a site of Ga", "symbol": "Ti_Ga–Zn_Ga", "level": "(+2/+1)", "lies_on": "site 1 of Ga's 2 kinds (4 O at a mean 1.84 Å in the crystal) and site 2 of Ga's 2 kinds (6 O at a mean 2.00 Å in the crystal)", "series": ["Capture at the levels of Ti_Ga–Zn_Ga in β-Ga₂O₃", "Capture at the (+2/+1) level of Ti_Ga in β-Ga₂O₃, alone and with a neighbouring defect", "Capture at the (+2/+1) level of Zn_Ga in β-Ga₂O₃, alone and with a neighbouring defect"], "method": "Every value is calculated by DFT, and not measured, in our plane-wave PAW DFT code. Each is under its method's name: the screened hybrid HSE06; DD-r²SCAN, which is r²SCAN with a share of 1/ε∞ = 0.265 of unscreened exact exchange; the middle-range hybrid HISS; or plain r²SCAN, whose gap is too narrow. The cell has 170 sites, on r²SCAN's lattice, with one mean-value k-point and smooth cutoffs centred on 510 eV (HSE06 and HISS) and 540 eV (DD-r²SCAN and r²SCAN). Each charge's start came from a search of many sites, shapes and spins in r²SCAN and HSE06, on an earlier build. HSE06 relaxed those starts. To find two states that a downhill path joins, one charge's structure is then given the other charge and relaxed. Each method relaxed both states at those spins, and followed each along the line through the minima, with closed shells kept unpolarised. Lower electronic states were searched for at both minima's structures, and not at the other points. The points take a looser SCF tolerance than the default, which moved a test's energy by under 0.2 meV. Where the carrier leaves its orbital on the defect, the difference of the two curves is extended as a straight line. Levels have Kumagai and Oba's correction (Phys. Rev. B 89, 195205), and count from that method's own band edges. The ions beyond the cell are added, as a second vibration that a point charge displaces, to the relaxation energies, Huang–Rhys factors, light, barriers and cross-sections. Cross-sections follow Alkauskas, Yan and Van de Walle (Phys. Rev. B 90, 075202), on each method's anharmonic curves. All take HSE06's electron–phonon coupling with the bands within 26 meV of the edge, uncorrected for the cell's charge, and a point charge's Sommerfeld factor at HSE06's harmonic mean mass. That analysis is by our own code. There is no spin–orbit coupling, dispersion term, vibrational entropy or narrowing of the gap by vibrations.", "lab_check": {"result": "This kind missed most of the marks that were set before it was compared with measurements. Only its levels passed. The figures are HSE06's, mostly for Si, Ge and GaN, and no gate oxide or silicon nitride was checked.", "levels": "Passed in HSE06 and DD-r²SCAN, and missed in the other two. 55 of 57 were found, and missed by 0.13 eV on average (10% of the gap), and by up to 0.67. DD-r²SCAN's missed by 0.13, HISS's by 0.18 and r²SCAN's by 0.28. Differences within a host missed by 0.14 eV, which is 90% of their mean size, though those over 0.2 eV had the right sign in 93% of pairs. The only three in oxides (Ga₂O₃ and ZnO) were all about 0.4 eV too shallow (34 to 71% of their depth). HSE06's gaps of GaN and AlN are 8% too narrow, and the other hybrids' 5 to 16% too wide. Oxides' gaps may be further off.", "relaxation_energies": "Missed. 20 were too large by 0.17 eV on average (53% of the measured mean), as an offset and not a factor, and the other hybrids' were larger still. In GaN about 0.07 eV of that comes from how the measured ones are defined. Changes within a host were good to 28%, and those over 0.1 eV had the right sign in 96% of pairs. Ten phonon energies were 37% too low, largely as they leave out the ions beyond the cell.", "light": "Missed. All 16 energies were too low, by 0.45 eV on average (17%; DD-r²SCAN's missed by 12% and HISS's by 11%) and by up to 1.3 in ZnO, though changes over 0.2 eV within a host all had the right sign. Ten widths in GaN were within 11% on average, but their order was unreliable.", "cross_sections": "Missed badly. 30 of 44 got a value. The 16 that release under three times their relaxation energy were off by a median factor of 10, and by up to 10⁵. The other 14 were off by a median factor of about 6,000, and by up to 10¹⁰ or more, nearly all too low, as were all 7 at attractive centres.", "barriers": "Missed. The cross-sections' own had a value for only 11, which missed by 0.02 eV on average, or as much as their size. Of the 16 classical barriers on the curves, 8 were under 0.1 eV, and the rest were 0.12 to 2.3 eV. So a high barrier or a small cross-section here doesn't show that the real capture is slow."}, "known_error": "A random sample, of 69 levels of 25 defects, was repeated in HSE06 in a cell about twice as large, at one k-point. In gaps over 2 eV the levels moved by 0.3% of the gap on average, the relaxation energies by 1.5% of their mean and the barriers by 5% of theirs. In narrower gaps those were 1.3%, 7% and 27%, the last mostly in a few cases. Cross-sections typically moved under twofold, but at worst by over 10⁵ (in Ge). By the later, fuller set of those repeats, about one in nine distances between the minima, and one in seven Huang–Rhys factors, moved by 10% or more. Searching 26 crossings in all coordinates changed their barriers by about 20% of their mean, and lowered 5 by over 0.1 eV. In a small cell, VASP's HSE06 repeated 172 sums of the two relaxation energies to 0.3% of their mean in the wider gaps, and to 0.5% in the narrower. In one more it ended in another electronic state, and was 55% higher. A barrier that rests on an extended curve is rough. Searching 61 defects again, with three times the random moves, found a lower state at 7 of their 183 stable charges (4%).", "definitions": "Q is the mass-weighted distance along the straight line from the higher charge's minimum (x = 0) to the lower's (x = 1). A charge's relaxation energy is its energy at the other's structure above its own minimum. Its phonon energy is from the cell's curvature along Q about that minimum, and its Huang–Rhys factor counts the phonons in its relaxation. A barrier on the curves is the least classical energy at which the two states meet, with the carrier at its band's edge. Tunnelling or a crossing off the line can make a real activation energy far lower, and a repulsive centre's field adds to it. Marcus's is (released − λ)²/4λ, for the mean relaxation energy λ, where the two are within twofold. A capture is inverted if it releases more than the final charge's relaxation energy. Light's energies are vertical ones, between the level and that band's edge. They're given where they lie in the gap and both charges keep the carrier on the defect, and don't show that it glows. A width is at half height, for a Gaussian. It takes one vibration along the line for all those in the cell, and so is narrower than they would give wherever soft and stiff ones both take part. A cross-section is for direct capture by many phonons alone, into one final structure, and is the coefficient over √(3kT/m), with the density-of-states mass. It leaves out capture through excited or hydrogen-like states, other vibrations, Auger capture and light, so a real one can be far larger. The carrier is taken to be in its band, though many oxides trap holes by themselves. A host's atom between the sites, with an empty site beside it, has sometimes just swung aside by about 1 Å, with its bonds whole. A small v is a vacancy.", "notes_with_values_in_HSE06_unless_they_name_another_method": ["In this host HSE06 traps a hole with no defect, about 0.24 eV from its band's edge. So a defect binds one only by as much as its level is deeper than that.", "Some of these results are doubtful; see the notes after them."], "band_gap_eV": {"HSE06": 4.21, "DD-r²SCAN": 5.54, "HISS": 5.39, "r²SCAN": 3.02}, "level_above_valence_band_eV": {"HSE06": 0.32, "DD-r²SCAN": 1.01, "HISS": 0.82, "r²SCAN": -0.34}, "distance_between_the_minima_u½Å": {"HSE06": 2.49, "DD-r²SCAN": 2.7, "HISS": 2.82, "r²SCAN": 1.99}, "longest_move_of_an_atom_Å": {"HSE06": 0.25, "DD-r²SCAN": 0.21, "HISS": 0.2, "r²SCAN": 0.2}, "part_of_each_relaxation_energy_from_ions_beyond_the_cell_eV": 0.3, "states": [{"charge": 2, "net_spin_μB": 2, "structure_in_HSE06": "One Ti lies on a 6-fold site of Ga, with 6 O at 1.81 to 2.11 Å. One Zn lies on a 4-fold site of Ga, with 4 O at 1.88 to 1.99 Å. Those two atoms are 3.28 Å apart.", "relaxation_is_a_rough_one_from_an_extended_curve_in": "HSE06 and r²SCAN", "relaxation_energy_eV": {"HSE06": 1.05, "DD-r²SCAN": 1.21, "HISS": 1.3, "r²SCAN": 0.57}, "phonon_energy_meV": {"HSE06": 36, "DD-r²SCAN": 33, "HISS": 33, "r²SCAN": 25}, "Huang_Rhys_factor": {"HSE06": 24.0, "DD-r²SCAN": 31.0, "HISS": 34.0, "r²SCAN": 15.0}}, {"charge": 1, "net_spin_μB": 1, "structure_in_HSE06": "One Ti lies on a 6-fold site of Ga, with 6 O at 1.81 to 2.14 Å. One Zn lies on a 4-fold site of Ga, with 4 O at 1.90 to 1.99 Å. Those two atoms are 3.26 Å apart.", "relaxation_energy_eV": {"HSE06": 1.39, "DD-r²SCAN": 1.48, "HISS": 1.54, "r²SCAN": 0.74}, "phonon_energy_meV": {"HSE06": 38, "DD-r²SCAN": 38, "HISS": 38, "r²SCAN": 36}, "Huang_Rhys_factor": {"HSE06": 33.0, "DD-r²SCAN": 35.0, "HISS": 37.0, "r²SCAN": 16.0}}], "electron_capture": {"reaction": "Ti_Ga–Zn_Ga(+2) + e⁻ → Ti_Ga–Zn_Ga(+1)", "centre": "attractive", "energy_released_eV": {"HSE06": 3.89, "DD-r²SCAN": 4.53, "HISS": 4.57, "r²SCAN": 3.36}, "barrier_rests_on_an_extended_curve_in": "HSE06, DD-r²SCAN, HISS and r²SCAN", "barrier_on_the_curves_eV": {"r²SCAN": "over 2.5"}, "Marcus's_barrier_eV": {"HSE06": 1.47, "DD-r²SCAN": 1.89, "HISS": 1.76, "r²SCAN": "over 2.5"}, "emitted_light_eV": {"HSE06": 2.51, "DD-r²SCAN": 3.05, "HISS": 3.04, "r²SCAN": 2.61}, "its_width_at_0_K_eV": {"DD-r²SCAN": 0.62, "HISS": 0.62, "r²SCAN": 0.45}, "no_cross_section": "No usable electron–phonon coupling was obtained."}, "hole_capture": {"reaction": "Ti_Ga–Zn_Ga(+1) + h⁺ → Ti_Ga–Zn_Ga(+2)", "centre": "repulsive", "energy_released_eV": {"HSE06": 0.32, "DD-r²SCAN": 1.01, "HISS": 0.82, "r²SCAN": -0.34}, "barrier_rests_on_an_extended_curve_in": "r²SCAN", "barrier_on_the_curves_eV": {"DD-r²SCAN": 0.01, "HISS": 0.05}, "Marcus's_barrier_eV": {"HSE06": 0.17, "DD-r²SCAN": 0.02, "HISS": 0.06, "r²SCAN": 0.37}, "absorbed_light_that_frees_the_carrier_eV": {"HSE06": 1.7, "DD-r²SCAN": 2.49, "HISS": 2.35, "r²SCAN": 0.41}, "no_cross_section": "No usable electron–phonon coupling was obtained."}, "agreement_between_methods": {"the_level_lies": {"in the gap's lower half": "HSE06, DD-r²SCAN and HISS", "outside the gap": "r²SCAN"}, "the_lower_barrier_on_the_curves_is": {"the hole's": "HSE06, DD-r²SCAN, HISS and r²SCAN"}, "the_electron's_capture_is": {"inverted": "HSE06, DD-r²SCAN, HISS and r²SCAN"}, "the_hole's_capture_is": {"not inverted": "HSE06, DD-r²SCAN, HISS and r²SCAN"}, "range_of_λ_among_the_hybrids_as_percent_of_its_mean": 15}, "atoms_in_HSE06": {"orbital_that_takes_the_carrier": "By Löwdin's projections at x = 0.5 and one k-point, which can make like atoms differ, it has 55% on O6 (mostly p) and 25% on O11 (mostly p), and 2% on the half of the atoms that is furthest from the defect.", "bonds_and_near_distances_that_change_most_Å_from_+2_to_+1": ["O6–O11 2.31 → 2.81", "Ga3–O6 2.026 → 1.882", "Ga2–O11 2.053 → 1.955", "Ga1–O6 1.893 → 1.801", "O6–Zn1 1.989 → 1.898", "Ga3–O13 1.948 → 2.004", "Ga4–O11 1.877 → 1.828"], "columns": "atom | place at x = 0, in Å from the defect's middle | move to x = 1, in Å | moments at x = 0 and 1, in μB | Bader charges likewise", "nearest_atoms": ["Ti1 | -0.01 -0.75 1.46 | -0.01 -0.01 -0.03 | 0.00 0.00 | 2.45 2.43", "Zn1 | 0.01 0.75 -1.46 | -0.07 -0.07 -0.02 | 0.02 0.01 | 1.37 1.36", "O1 | 0.28 0.71 0.42 | 0.02 0.00 0.01 | 0.01 0.00 | -1.23 -1.23", "O3 | 0.26 -2.23 0.32 | 0.03 -0.03 0.03 | 0.01 0.00 | -1.28 -1.28", "O4 | -1.92 -0.77 1.16 | -0.01 -0.01 0.03 | 0.00 0.00 | -1.31 -1.31", "O5 | -1.11 2.33 -1.89 | -0.01 0.00 0.01 | 0.66 0.67 | -0.89 -0.88", "O8 | -0.19 -2.27 2.91 | 0.01 -0.01 0.01 | 0.00 0.00 | -1.35 -1.35", "O9 | -0.18 0.73 2.95 | 0.00 0.00 0.00 | 0.00 0.00 | -1.35 -1.35", "Ga1 | -0.09 -2.36 -1.49 | -0.07 0.06 0.01 | 0.01 0.00 | 1.98 1.98", "Ga2 | 1.45 -0.77 -4.12 | -0.06 0.00 -0.02 | 0.00 0.00 | 2.05 2.05", "Ga3 | -3.12 -0.78 -2.08 | 0.09 -0.01 0.05 | 0.01 0.00 | 2.05 2.05", "Ga4 | -1.57 0.75 -4.68 | 0.03 -0.02 -0.02 | 0.01 0.00 | 1.98 1.98", "O13 | -4.96 -0.77 -2.71 | 0.04 0.00 0.00 | 0.00 0.00 | -1.35 -1.34"]}, "curves_in_HSE06": {"columns": "x | Q in u½Å | the cell's energy in eV above its own minimum, of Ti_Ga–Zn_Ga(+2) | of Ti_Ga–Zn_Ga(+1). Brackets mark a point that the curve leaves out, as one charge's electrons are changing their state there or before it, and a dash one that wasn't obtained.", "points": ["-1.33 | -3.32 | 2.646 | –", "-1.04 | -2.60 | 1.450 | –", "-0.73 | -1.83 | 0.640 | –", "-0.40 | -1.00 | 0.171 | (1.413)", "0.00 | 0.00 | 0.000 | (1.089)", "0.25 | 0.62 | 0.056 | 0.639", "0.50 | 1.25 | 0.211 | 0.277", "0.75 | 1.87 | 0.436 | 0.068", "1.00 | 2.49 | (0.654) | 0.000", "1.36 | 3.38 | (0.824) | 0.132", "1.77 | 4.40 | – | 0.589", "2.19 | 5.46 | – | 1.389", "2.65 | 6.61 | – | 2.588"]}, "host_crystal": {"primitive_cell_Å": ["0.0000 3.0398 0.0000", "-1.3888 0.0000 5.6410", "6.1283 -1.5199 0.0022"], "supercell_matrix": [[-2, -2, -1], [-4, 1, 0], [1, -1, -2]], "nearest_image_Å": 12.6, "means_over_directions_in_r²SCAN": {"optical_permittivity": 3.78, "static_permittivity": 11.0, "mean_longitudinal_optical_phonon_meV": 80}, "masses_of_one_band_and_valley_in_HSE06": {"electron": {"density_of_states": 0.27, "harmonic_mean": 0.27}, "hole": {"density_of_states": 3.7, "harmonic_mean": 3.6}}}, "notes_on_the_results": {"notes_with_values_in_HSE06_unless_they_name_another_method": ["In the search for starts this pair at +2 lay above its separated parts at every Fermi level, so there it isn't bound, and would last only while they can't move.", "In HSE06 the carrier changes its orbital on the defect between the minima. The curves keep to one orbital, so barriers beyond that change are less sure.", "In r²SCAN the level lies outside the gap, so one of the two charges would give up its carrier to a band."]}, "run_times": ["HSE06 relaxation and search for lower electronic states in our DFT code, 3 runs (170 atoms): 32 to 41 s each on one H100.", "HSE06 in our DFT code: both charges' relaxations, the points of both curves, and the searches for lower electronic states (170 atoms): 240 s on one H100.", "HSE06 relaxation of the perfect supercell, and band edges in the primitive cell, in our DFT code (170 atoms): 19 s on one H200.", "HSE06 electron–phonon couplings with the band edges in our DFT code (170 atoms): 202 s on one H100.", "DD-r²SCAN in our DFT code: both charges' relaxations, the points of both curves, and the searches for lower electronic states (170 atoms): 346 s on one H100.", "DD-r²SCAN relaxation of the perfect supercell, and band edges in the primitive cell, in our DFT code (170 atoms): 17 s on one H200.", "HISS in our DFT code: both charges' relaxations, the points of both curves, and the searches for lower electronic states (170 atoms): 357 s on one H100.", "HISS relaxation of the perfect supercell, and band edges in the primitive cell, in our DFT code (170 atoms): 51 s on one H200.", "r²SCAN in our DFT code: both charges' relaxations, the points of both curves, and the searches for lower electronic states (170 atoms): 1,396 s on 32 vCPUs (AMD EPYC 9755).", "r²SCAN relaxation of the perfect supercell, and band edges in the primitive cell, in our DFT code (170 atoms): 20 s on 32 vCPUs (AMD EPYC)."]}